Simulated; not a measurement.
{"fragment": "Ti(HCl)(NH)Cl2", "formula": "TiH2NCl3", "face": "TiN(100)", "about": "Part of a network of reactions for the thermal atomic layer deposition of TiN on itself. The slab was cut from the crystal at rev-vdW-DF2's lattice (a = 4.230 Å), and is 6.4 Å thick, with its lowest 50% of atoms held and N and Ti outermost. In rev-vdW-DF2 it had the lowest surface energy of 6 endings with the film's own formula, of 6 low-index faces that aren't polar, each in its smallest cell. In rev-vdW-DF2's tests of this slab with Cl, CO and an adatom, a finer k-mesh than the energies' moved an energy of adsorption by up to 0.03 eV (1.4%), a wider cell (where the site was the same) by 0.010 eV (0.5%), and more held layers by 0.12 eV (6.2%), where the percentages are of those energies' mean size. Its low work function can bring the program's warning of density in the vacuum, but 7.5 Å more vacuum moved the energies of NH₃, NH₂ and Br by under 0.001 eV (0.1% of their binding). Vibrations are taken on a rigid slab, so by the reduced mass the stretch of a bond to one of its N, other than H's, can be a quarter or more too low.", "method": "Plane-wave PAW DFT. rev-vdW-DF2 made the structures and vibrations, from starts that learned potentials proposed, and r²SCAN+rVV10, optB88-vdW and RPBE are single points on those structures. optB88-vdW is close kin to rev-vdW-DF2, so their agreement shows little, and RPBE has no dispersion, so it binds large fragments too weakly. A star marks what is adsorbed. Each fragment is alone in its cell on a clean face, where a film that grows is crowded and rough. Energies are electronic, with no zero-point energy unless they say so. The slab is Ti48N48, with its lowest 48 atoms held, in a cell of 1.07 nm² by 25 Å, with a dipole correction. Its k-mesh is 2×2 shifted for structures and 3×3 for energies, which are extrapolated from a Gaussian smearing of 0.2 eV. Each energy had a search for lower electronic states. rev-vdW-DF2's also tested for a magnet, and the other methods have spin only where it found one. Free molecules and solids were relaxed in rev-vdW-DF2 too, in cells and meshes of their own, and each method has one cutoff for them and the slab. Atoms count as bonded within 1.22 times the sum of their covalent radii plus 0.1 Å, and hollows of different stacking aren't told apart. Wavenumbers are with the slab held still, so by the reduced mass the stretch of a bond to one of its atoms is too low, by up to about half where that atom is much the lighter.", "search": "The learned potential PET-MAD relaxed 112 starts, which were made by docking it at random sites. It then tried 96 changes to the lowest. Another learned potential relaxed 144 more starts. DFT relaxed 3 of the proposed structures.", "known_errors": ["Against 9 binding energies of H, O and small molecules on Ru, Rh and Ir, derived from measurements, the mean absolute error was 0.33 eV (29% of the mean size) in rev-vdW-DF2, 0.49 (43%) in r²SCAN+rVV10, 0.33 (29%) in optB88-vdW and 0.29 (25%) in RPBE. In rev-vdW-DF2, all of them were too strong. RPBE's error is mostly that of NH₃ and two alkanes, which it binds too weakly or not at all. In rev-vdW-DF2, 7 differences between them of over 0.2 eV (0.61 on average) were 25% off, and 100% had the right sign. So rev-vdW-DF2 missed our pass mark (0.2 eV and 25%, with differences under 50% off and 85% right in sign). Trends between faces are barely tested. No measured case had a halogen, a precursor or a large ligand, or was on Mo or a compound.", "In all 26 whole reactions that were checked against tabulated enthalpies (of metal halides, carbonyls and RuO₄), all four methods put the way from the gaseous precursor to the film too far uphill, by a mean 1.6 to 1.9 eV a molecule (47% to 57% of the mean size). Their spread doesn't show this error, and how it's shared among the steps is unknown.", "A random 75 early fragments were searched again, about three times as hard and from another seed. In rev-vdW-DF2 that found a state over 0.1 eV lower (3% of a mean formation energy) in 6 of them, by at most 0.8 eV. The larger ones among them had had about 50 to 65 starts on PET-MAD, where later ones have 112."], "first_starts_that_became_something_else_on_PET-MAD": {"Ti(NH)Cl3* + H*": 54, "Ti(NH2)Cl3*": 12, "Ti(NH)Cl2* + Cl* + H*": 4, "Ti(NH)Cl2* + HCl*": 3, "others": 1}, "formation_energy_eV": {"reaction": "Ti(solid) + 3 HCl(g) + NH3(g) → Ti(HCl)(NH)Cl2* + 2 H2(g)", "rev-vdW-DF2": -5.57, "r²SCAN+rVV10": -6.13, "optB88-vdW": -5.95, "RPBE": -3.72, "range": "2.41 eV, 45% of their mean size (0.56 eV without RPBE)", "signs": "agree"}, "in_rev-vdW-DF2": {"bonded": "Ti to 1 N and 4 Ti; Cl to 1 Ti (×3); N to 1 Ti", "bonds_to_the_slab_Å": {"Ti1–N(s)": [1.97], "Ti1–Ti(s)": [2.78, 3.02, 3.11, 3.29], "Cl2–Ti(s)": [2.83], "Cl4–Ti(s)": [2.6], "Cl5–Ti(s)": [2.69], "N6–Ti(s)": [2.05]}, "own_bonds_Å": {"Ti1–Cl2": 2.83, "Cl2–H3": 1.39, "Ti1–Cl4": 2.36, "Ti1–Cl5": 2.46, "Ti1–N6": 1.8, "N6–H7": 1.02}, "bader_charge_e": -0.59, "bader_charges_e": {"Ti1": 1.72, "Cl2": -0.45, "H3": 0.36, "Cl4": -0.68, "Cl5": -0.65, "N6": -1.25, "H7": 0.36}, "work_function_eV": {"clean": 3.17, "with_it": 3.59}, "d_band_centre_of_the_bonded_atoms_when_clean_eV": 0.79, "largest_move_of_a_slab_atom_Å": 0.2, "wavenumbers_cm-1": "66 79 99 102 114 131 137 161 194 203 253 317 346 407 411 542 558 652 752 1795 3419", "poses_and_their_eV_above_it_on_the_structures_mesh": [["Ti to 1 N and 4 Ti; Cl to 1 Ti (×3); N to 1 Ti", 0.0], ["Ti to 1 N and 4 Ti; Cl to 1 Ti (×2); N to 1 Ti", 0.24]], "structure_Å": "Ti1 0.00 0.00 2.06; Cl2 2.74 0.28 2.72; H3 2.27 -1.02 2.77; Cl4 -0.10 2.30 2.55; Cl5 0.86 -2.24 2.62; N6 -1.75 -0.41 2.08; H7 -2.53 -0.52 2.73; Ti(s) -0.13 2.17 -0.04; Ti(s) 2.45 0.44 -0.09; Ti(s) -1.86 -0.43 0.03; Ti(s) 0.73 -2.15 -0.06; N(s) 0.28 0.00 0.11"}, "doubts": ["Some of these results are doubtful; see the notes after them."], "notes_on_the_results": {"doubts": ["In DFT 1 of its 3 starts didn't stay whole, and the lowest of those became Ti(NH2)Cl3*, so this minimum may be a high and short-lived one, whose energy is no guide to how strongly the face binds it."]}, "run_times": ["a search for a fragment's poses with the learned potential PET-MAD (103 atoms): 782 s on 16 vCPUs (Intel Xeon).", "relaxations with a learned potential, and not DFT (103 atoms): 19 s on one shared H100.", "rev-vdW-DF2 relaxation of a slab, 4 runs (96 to 103 atoms): 72 to 1,104 s each on 16 vCPUs (AMD EPYC, Intel Xeon).", "rev-vdW-DF2 single point on a slab, with a search for lower electronic states, 3 runs (96 to 103 atoms): 53 to 339 s each on 16 vCPUs (AMD EPYC, Intel Xeon).", "r²SCAN+rVV10 single point on a slab, with a search for lower electronic states, 2 runs (96 to 103 atoms): 141 to 285 s each on 16 vCPUs (AMD EPYC, Intel Xeon).", "optB88-vdW single point on a slab, with a search for lower electronic states, 2 runs (96 to 103 atoms): 53 to 83 s each on 16 vCPUs (AMD EPYC).", "RPBE single point on a slab, with a search for lower electronic states, 2 runs (96 to 103 atoms): 85 to 125 s each on 16 vCPUs (Intel Xeon).", "rev-vdW-DF2 force constants of an adsorbate by finite differences in the DFT code, 2 runs (103 atoms): 303 to 973 s each on 16 vCPUs (AMD EPYC, Intel Xeon)."]}